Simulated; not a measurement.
{"series": "Guests put into the same voids of amorphous Ti₄₇N₃₃O₂₀, in which only the guest changes", "guest": "Bi", "host": "amorphous Ti₄₇N₃₃O₂₀", "what": "One extra Bi atom, put in turn into each cell's roomiest void and the roomiest that lies 4.5 Å or more from that, and the lowest way that was found out of the place in which it comes to rest. That can be the site of a host atom, which it has pushed away. These are single hops, often uphill or with neighbours moving too, and not a path across the film.", "method": "Plane-wave PAW DFT in our DFT code, in neutral cells at the host's own lattice, with a Gaussian smearing of 0.1 eV and no vibrational terms. r²SCAN relaxed the atoms to about 0.025 eV/Å, and ran climbing-image elastic bands to 0.06, at the one k-point (¼, ¼, ¼) and without the program's default test that a top has only one unstable direction. Its energies are single points with a search for lower electronic states, on a shifted 2×2×2 mesh, with a smooth cutoff centred on 540 eV, and are extrapolated to no smearing. PBEsol and RPBE have the same structures, scaled to the host's volume in that functional, with no relaxation or search of their own, so a very low barrier can come out negative. They start from r²SCAN's state, or for a foreign guest from V to Ni afresh, with a moment on it.", "search": "The learned potential PET-MAD-S 1.6 let the guest fall, up to six times, to any lower state that it found within 2 Å or behind a barrier under 0.3 eV. It then pulled it in up to 16 directions until it rested in a well 2 Å or more away, and relaxed up to six of those paths. r²SCAN ran up to four of the lowest. From r²SCAN's start, another learned potential then made bands to up to 32 points around the guest, and r²SCAN ran up to three of the lowest. Where r²SCAN met a lower start, both searches proposed again from there, for up to six rounds in all. r²SCAN's lowest band from the last start that moves the guest 1.8 Å or more is given, with any that ends in a well preferred.", "definitions": "The solution energy is the cell's with the guest, less the host's and that of an atom of the guest's element. Where the host relaxed to a lower state once the guest was taken out, that state is the reference (host_settled_by_eV). The barrier is the path's top over its start, and the top over the element is the sum of those two. Any settling of the glass along the path counts in its top and end. An element's reference is its crystal, relaxed in each functional: rhombohedral Bi. A rate is (kT/h) exp(−barrier/kT), with that prefactor assumed, for a guest that is already at the start. It ignores the hop back, and so is no rate of diffusion. Neighbours lie within 0.45 Å of the sum of the two covalent radii. Charges and volumes are Bader's, and are null where the program warned of unstable basins at or beside the guest, and for Be, whose charges proved erratic. Moments are Hirshfeld's, and in a host that is otherwise no magnet a small one on the cell alone may be an artefact. atoms_near lists those within 3.6 Å of the guest, by their x, y and z from it in Å. band is at the one k-point, and gives each image's distance of the guest from its start in Å, and its energy in eV. Of the other bands, an unfinished one was usually stopped as too high, so its top is no saddle, and one to no well ends under 0.05 eV below its top. band's_warnings are the program's own codes. estimated_change_at_a_relaxed_volume_eV comes from the pressures and the bulk modulus, and isn't included in any value.", "lab_check": "This missed its check. It rests on three loose measurements of Cu's activation energy, with a mark of 25% on average. The last probably includes the energy of solution, and our mean top over the element is 58% under it. We found no value that we could use for amorphous Ta–N, Ta–Si–N, Ti–Si–N, W–N or a carbide. In 32 scored cases in metallic glasses the same barrier was on average 53% off, and too low in all. So these single hops' barriers and rates shouldn't be taken for those of long-range diffusion. No solution energy was checked.", "known_errors": "Sites differ, so in nitrides and carbides a case's mean solution energy has a standard error of about 0.24 eV (34% of its typical size), and its mean barrier one of 0.23 eV (18%). In other hosts those are 0.16 eV (26%) and 0.18 eV (16%). A missed path leaves a barrier too high, and a missed site leaves a solution energy too high and usually its barrier too low. A settling of the glass that no run exposed counts as binding, and leaves a solution energy too low. The later rounds of the search lowered the first round's top by over 0.1 eV in 161 of 791 voids. In 5% of hops the motion across the top is chiefly the host's, so the barrier of the guest's own step may differ. In 15 cases, a search twice as hard from another seed moved 90 solution energies by a mean of 0.24 eV (31% of their mean size): 22 down and 14 up by over 0.1 eV, and at worst by 2.0. It moved 88 barriers by a mean of 0.29 eV (22% of their mean size): 22 down and 24 up by over 0.1 eV, and at worst by 2.5. It moved those 15 cases' mean barriers by a mean of 0.16 eV (12% of their mean size). Going from the one k-point to the mesh moved 1309 barriers of voids and vacancies by a mean of 0.05 eV (5% of their mean size), and a 3×3×3 mesh then moved 16 voids' barriers by a mean of 0.02 eV (1% of their mean size). VASP's r²SCAN, on the same structures, differed from 23 barriers by a mean of 0.005 eV (0.5% of their mean size). The test of a top's order left 13 voids' barriers unchanged, 12 of them in metallic glasses. Three more, in trial cells of nitrides, gave no comparison, as the repeat found a lower start. No larger cell was tried.", "the_host": {"cells": "3 periodic cells with no surface, chosen from four or five for a low energy and no strong Bragg peak, though so small a cell can be partly ordered or demixed. Learned potentials quenched them from the melt (NEP89, under 1 GPa, at about 400 K/ps; PET-MAD-S 1.6 at about 700 K/ps), with springs to keep hot anions from pairing. The learned PET-MAD-S 1.6 annealed each briefly and kept whichever of 400 or more local disturbances, swaps of unlike atoms among them, lowered it, and r²SCAN relaxed it to about zero stress. Such a glass can still settle further, and a deposited film can be more porous, less pure or crystalline.", "atoms_in_a_cell": {"N": 40, "O": 24, "Ti": 56}, "in_r²SCAN_without_spin": {"density_g_cm3": 4.66, "one_cell's_rough_bulk_modulus_GPa": 180, "states_at_the_Fermi_level_per_eV_and_atom": 0.39, "mean_Bader_charges_e": {"N": -1.72, "O": -1.32, "Ti": 1.79}}}, "over_the_voids": {"solution_energy_eV": {"count": 6, "mean": {"PBEsol": 1.66, "RPBE": 2.28}, "r²SCAN's_range": [1.5, 2.76], "r²SCAN's_standard_error": 0.22, "methods'_agreement_beyond_0.05_eV": {"on_each_member's_sign": {"agree": 6, "disagree": 0}, "on_each_pair's_order": {"agree": 13, "disagree": 0, "too_close_to_tell": 2}}}, "barrier_eV": {"count": 6, "mean": {"r²SCAN": 2.54, "PBEsol": 2.33, "RPBE": 2.21}, "r²SCAN's_range": [3.69], "r²SCAN's_standard_error": 0.37, "methods'_agreement_beyond_0.05_eV": {"on_each_member's_sign": {"agree": 6, "disagree": 0}, "on_each_pair's_order": {"agree": 11, "disagree": 2, "too_close_to_tell": 2}}}, "top_over_the_element_eV": {"count": 6, "mean": {"r²SCAN": 4.49, "PBEsol": 3.98, "RPBE": 4.49}, "r²SCAN's_range": [5.2], "r²SCAN's_standard_error": 0.24, "methods'_agreement_beyond_0.05_eV": {"on_each_member's_sign": {"agree": 6, "disagree": 0}, "on_each_pair's_order": {"agree": 12, "disagree": 2, "too_close_to_tell": 1}}}}, "voids": [{"cell": 1, "solution_energy_eV": {"PBEsol": 2.15, "RPBE": 2.71}, "barrier_eV": {"PBEsol": 1.45, "RPBE": 1.73}, "top_over_the_element_eV": {"PBEsol": 3.6, "RPBE": 4.43}, "end_over_start_eV": {"PBEsol": -0.56, "RPBE": -0.19}, "log10_of_the_hop's_rate_per_s": {"100 °C": {"r²SCAN": -14.7, "PBEsol": -6.7, "RPBE": -10.4, "spread": 8.0}, "400 °C": {"r²SCAN": -2.2, "PBEsol": 2.3, "RPBE": 0.2, "spread": 4.5}}, "in_r²SCAN": {"start's_distance_from_the_void_Å": 1.2, "at_the_start": {"neighbours": {"Ti": {"count": 7, "shortest_Å": 2.8, "mean_Å": 2.94}}, "charge_e": -0.77, "volume_Å³": 29.0, "moment_μB": 0.0, "cell's_moment_μB": 2.4}, "host_atoms_displaced_over_1_Å_at_the_start": {"O": 1}, "rise_in_the_cell's_pressure_on_insertion_GPa": 2.49, "estimated_change_at_a_relaxed_volume_eV": {"solution_energy": -0.14, "barrier": 0.09}, "at_the_top": {"neighbours": {"N": {"count": 1, "shortest_Å": 2.35, "mean_Å": 2.35}, "Ti": {"count": 8, "shortest_Å": 2.79, "mean_Å": 3.02}}, "charge_e": 0.12, "volume_Å³": 24.3, "moment_μB": 0.0, "cell's_moment_μB": 0.8}, "moving_most_across_the_top": "the guest", "at_the_end": {"neighbours": {"Ti": {"count": 7, "shortest_Å": 2.78, "mean_Å": 2.89}}, "charge_e": -0.82, "volume_Å³": 29.7, "moment_μB": 0.0}, "jump_Å": 2.22, "neighbours_left_behind": 4, "other_atoms_that_moved_over_1_Å": ["N 2.2", "N 1.8", "O 1.8", "Ti 1.3", "Ti 1.2", "N 1.0"], "band": [[0.0, 0.0], [0.2, 0.47], [0.6, 1.13], [0.9, 1.73], [1.4, 1.99], [1.7, 1.87], [1.8, 1.55], [2.1, 0.82], [2.2, -0.15], [2.2, -0.37], [2.2, -0.56]], "other_bands'_tops_eV": ["2.41 (unfinished)", "3.00 (unfinished)", "4.61 (unfinished)"], "proposed_paths_that_gave_no_band": 1, "moved_with_spin": false, "rise_in_the_cell's_pressure_from_start_to_top_GPa": -1.01}}, {"cell": 1, "took_the_site_of_a_host_atom": "N", "solution_energy_eV": {"r²SCAN": 1.51, "PBEsol": 1.06, "RPBE": 1.68}, "barrier_eV": {"r²SCAN": 3.69, "PBEsol": 3.56, "RPBE": 3.74}, "top_over_the_element_eV": {"r²SCAN": 5.2, "PBEsol": 4.61, "RPBE": 5.42}, "end_over_start_eV": {"r²SCAN": 3.63, "PBEsol": 3.43, "RPBE": 3.62}, "log10_of_the_hop's_rate_per_s": {"100 °C": {"r²SCAN": -37.0, "PBEsol": -35.1, "RPBE": -37.6, "spread": 2.5}, "400 °C": {"r²SCAN": -14.5, "PBEsol": -13.5, "RPBE": -14.8, "spread": 1.3}}, "in_r²SCAN": {"start's_distance_from_the_void_Å": 2.5, "at_the_start": {"neighbours": {"Ti": {"count": 8, "shortest_Å": 2.76, "mean_Å": 3.12}}, "charge_e": -0.86, "volume_Å³": 32.4, "moment_μB": 0.0, "cell's_moment_μB": 1.2}, "host_atoms_displaced_over_1_Å_at_the_start": {"N": 1, "Ti": 2}, "rise_in_the_cell's_pressure_on_insertion_GPa": 3.24, "estimated_change_at_a_relaxed_volume_eV": {"solution_energy": -0.23, "barrier": 0.08}, "at_the_top": {"neighbours": {"Ti": {"count": 8, "shortest_Å": 2.6, "mean_Å": 3.04}}, "charge_e": -0.95, "volume_Å³": 32.9, "moment_μB": 0.0, "cell's_moment_μB": 1.8}, "moving_most_across_the_top": "O, 3.1 Å from the guest", "at_the_end": {"neighbours": {"N": {"count": 1, "shortest_Å": 2.63, "mean_Å": 2.63}, "Ti": {"count": 8, "shortest_Å": 2.63, "mean_Å": 3.03}}, "charge_e": -0.99, "volume_Å³": 33.4, "moment_μB": 0.0, "cell's_moment_μB": 0.6}, "jump_Å": 3.04, "neighbours_left_behind": 5, "other_atoms_that_moved_over_1_Å": ["Ti 2.4", "O 2.2", "O 1.6", "N 1.3", "Ti 1.1"], "band": [[0.0, 0.0], [0.1, 0.53], [0.4, 0.78], [0.8, 1.25], [0.9, 1.86], [0.8, 1.91], [1.0, 2.54], [1.6, 3.26], [2.5, 3.56], [3.0, 3.77], [3.0, 3.7]], "band's_warnings": ["neb_end_point"], "other_bands'_tops_eV": ["3.80", "3.89 (unfinished)", "6.14 (unfinished)", "9.22 (unfinished)"], "moved_with_spin": false, "rise_in_the_cell's_pressure_from_start_to_top_GPa": -0.61}}, {"cell": 2, "solution_energy_eV": {"r²SCAN": 2.76, "PBEsol": 2.4, "RPBE": 3.14}, "end_over_start_eV": {"PBEsol": 1.24, "RPBE": 1.02}, "log10_of_the_hop's_rate_per_s": {"100 °C": {"r²SCAN": -9.6, "PBEsol": -12.3, "RPBE": -8.8, "spread": 3.5}, "400 °C": {"r²SCAN": 0.7, "PBEsol": -0.8, "RPBE": 1.1, "spread": 1.9}}, "in_r²SCAN": {"start's_distance_from_the_void_Å": 0.5, "at_the_start": {"neighbours": {"Ti": {"count": 9, "shortest_Å": 2.8, "mean_Å": 3.05}}, "charge_e": -0.84, "volume_Å³": 31.3, "moment_μB": 0.0, "cell's_moment_μB": 0.3}, "host_atoms_displaced_over_1_Å_at_the_start": {"O": 3}, "rise_in_the_cell's_pressure_on_insertion_GPa": 2.43, "estimated_change_at_a_relaxed_volume_eV": {"solution_energy": -0.13, "barrier": -0.04}, "at_the_top": {"neighbours": {"Ti": {"count": 8, "shortest_Å": 2.55, "mean_Å": 3.01}}, "charge_e": -0.84, "volume_Å³": 30.8, "moment_μB": 0.0}, "moving_most_across_the_top": "N, 3.2 Å from the guest", "at_the_end": {"neighbours": {"Ti": {"count": 7, "shortest_Å": 2.56, "mean_Å": 2.95}}, "charge_e": -0.87, "volume_Å³": 31.2, "moment_μB": 0.0, "cell's_moment_μB": 0.2}, "jump_Å": 2.81, "neighbours_left_behind": 6, "other_atoms_that_moved_over_1_Å": ["N 1.5", "N 1.1"], "band": [[0.0, 0.0], [0.2, 0.03], [0.7, 0.43], [1.4, 1.24], [2.0, 1.27], [2.2, 1.24], [2.2, 1.42], [2.3, 1.34], [2.4, 1.63], [2.5, 1.23], [2.8, 1.04]], "moved_with_spin": false, "rise_in_the_cell's_pressure_from_start_to_top_GPa": 0.34}}, {"cell": 2, "solution_energy_eV": {"r²SCAN": 1.5, "PBEsol": 1.09, "RPBE": 1.93}, "barrier_eV": {"r²SCAN": 3.53, "PBEsol": 3.48, "RPBE": 3.06}, "top_over_the_element_eV": {"r²SCAN": 5.03, "PBEsol": 4.56, "RPBE": 5.0}, "end_over_start_eV": {"r²SCAN": 3.24, "PBEsol": 3.3, "RPBE": 3.09}, "log10_of_the_hop's_rate_per_s": {"100 °C": {"r²SCAN": -34.8, "PBEsol": -34.1, "RPBE": -28.5, "spread": 6.3}, "400 °C": {"r²SCAN": -13.3, "PBEsol": -12.9, "RPBE": -9.8, "spread": 3.5}}, "in_r²SCAN": {"start's_distance_from_the_void_Å": 1.4, "at_the_start": {"neighbours": {"Ti": {"count": 6, "shortest_Å": 2.67, "mean_Å": 2.92}}, "charge_e": -0.99, "volume_Å³": 32.0, "moment_μB": 0.0}, "host_atoms_displaced_over_1_Å_at_the_start": {"N": 1, "O": 2}, "rise_in_the_cell's_pressure_on_insertion_GPa": 1.51, "estimated_change_at_a_relaxed_volume_eV": {"solution_energy": -0.05, "barrier": -0.38}, "at_the_top": {"neighbours": {"Ti": {"count": 7, "shortest_Å": 2.66, "mean_Å": 2.97}}, "charge_e": -0.97, "volume_Å³": 33.0, "moment_μB": 0.0, "cell's_moment_μB": 1.0, "atoms_near": "Ti 1.28 -1.42 -1.85; O -0.45 -0.39 -2.63; Ti -1.81 2.06 0.02; Ti 2.25 0.43 1.53; O 0.50 -0.03 2.76; Ti -1.46 0.27 2.55; Ti 0.96 1.50 -2.45; N -2.73 0.77 1.14; O 1.30 -2.82 -0.43; Ti -3.07 -0.62 -0.51; O -0.55 2.93 1.45; N -2.92 1.23 -1.46; Ti 0.22 -1.91 2.95; Ti -1.30 -2.14 -2.53"}, "moving_most_across_the_top": "the guest", "at_the_end": {"neighbours": {"Ti": {"count": 8, "shortest_Å": 2.74, "mean_Å": 2.91}}, "charge_e": -1.08, "volume_Å³": 30.2, "moment_μB": 0.0}, "jump_Å": 2.48, "neighbours_left_behind": 3, "other_atoms_that_moved_over_1_Å": ["O 1.5", "O 1.4", "N 1.3"], "band": [[0.0, 0.0], [0.1, 0.41], [0.2, 0.71], [0.3, 1.43], [0.3, 2.24], [0.3, 2.82], [0.8, 3.43], [1.4, 3.62], [2.0, 3.43], [2.3, 3.26], [2.5, 3.22]], "other_bands'_tops_eV": ["4.36 (unfinished)"], "moved_with_spin": false, "rise_in_the_cell's_pressure_from_start_to_top_GPa": 2.87}}, {"cell": 3, "doubts": ["Some of these results are doubtful; see the notes after them."], "solution_energy_eV": {"RPBE": 2.1}, "barrier_eV": {"PBEsol": 1.48, "RPBE": 1.47}, "top_over_the_element_eV": {"PBEsol": 3.19}, "end_over_start_eV": {"PBEsol": 0.79, "RPBE": 0.96}, "log10_of_the_hop's_rate_per_s": {"100 °C": {"r²SCAN": -10.1, "PBEsol": -7.2, "RPBE": -7.0, "spread": 3.1}, "400 °C": {"r²SCAN": 0.4, "PBEsol": 2.0, "RPBE": 2.1, "spread": 1.7}}, "in_r²SCAN": {"start's_distance_from_the_void_Å": 0.8, "at_the_start": {"neighbours": {"Ti": {"count": 6, "shortest_Å": 2.78, "mean_Å": 2.91}}, "charge_e": -0.9, "volume_Å³": 32.7, "moment_μB": 0.0}, "host_atoms_displaced_over_1_Å_at_the_start": {"O": 2}, "rise_in_the_cell's_pressure_on_insertion_GPa": 3.81, "estimated_change_at_a_relaxed_volume_eV": {"solution_energy": -0.31, "barrier": 0.06}, "at_the_top": {"neighbours": {"Ti": {"count": 7, "shortest_Å": 2.59, "mean_Å": 2.94}}, "charge_e": -0.53, "volume_Å³": 28.5, "moment_μB": 0.0, "cell's_moment_μB": 0.3}, "moving_most_across_the_top": "O, 3.2 Å from the guest", "at_the_end": {"neighbours": {"Ti": {"count": 8, "shortest_Å": 2.61, "mean_Å": 2.95}}, "charge_e": -0.86, "volume_Å³": 30.1, "moment_μB": 0.0}, "jump_Å": 2.28, "neighbours_left_behind": 3, "other_atoms_that_moved_over_1_Å": ["O 2.3", "N 1.3", "O 1.2", "O 1.1", "O 1.1", "O 1.1", "O 1.0"], "band": [[0.0, 0.0], [0.1, 0.92], [0.1, 1.66], [0.2, 1.5], [0.7, 1.66], [1.4, 1.66], [1.7, 1.58], [1.8, 1.7], [1.8, 1.3], [2.1, 1.05], [2.3, 1.01]], "other_bands'_tops_eV": ["2.08 (unfinished)"], "moved_with_spin": false, "rise_in_the_cell's_pressure_from_start_to_top_GPa": -0.38}, "notes_on_the_results": {"doubts": ["The motion across the top is chiefly that of other atoms, so the barrier of the hopping atom's own step may differ."]}}, {"cell": 3, "doubts": ["Some of these results are doubtful; see the notes after them."], "barrier_eV": {"r²SCAN": 2.57, "PBEsol": 2.13}, "end_over_start_eV": {"r²SCAN": 2.11, "PBEsol": 1.58, "RPBE": 1.28}, "log10_of_the_hop's_rate_per_s": {"100 °C": {"r²SCAN": -21.9, "PBEsol": -15.8, "RPBE": -9.7, "spread": 12.2}, "400 °C": {"r²SCAN": -6.1, "PBEsol": -2.8, "RPBE": 0.6, "spread": 6.7}}, "in_r²SCAN": {"start's_distance_from_the_void_Å": 2.2, "at_the_start": {"neighbours": {"Ti": {"count": 6, "shortest_Å": 2.62, "mean_Å": 2.96}}, "charge_e": -1.02, "volume_Å³": 35.2, "moment_μB": 0.0, "cell's_moment_μB": 0.7}, "host_atoms_displaced_over_1_Å_at_the_start": {"N": 4, "O": 5, "Ti": 5}, "rise_in_the_cell's_pressure_on_insertion_GPa": 4.82, "estimated_change_at_a_relaxed_volume_eV": {"solution_energy": -0.51, "barrier": -0.46}, "at_the_top": {"neighbours": {"Ti": {"count": 9, "shortest_Å": 2.69, "mean_Å": 2.92}}, "charge_e": -1.0, "volume_Å³": 30.1, "moment_μB": 0.0, "cell's_moment_μB": 1.5}, "moving_most_across_the_top": "Ti, 3.0 Å from the guest", "at_the_end": {"neighbours": {"Ti": {"count": 8, "shortest_Å": 2.68, "mean_Å": 2.91}}, "charge_e": -0.96, "volume_Å³": 31.2, "moment_μB": 0.0, "cell's_moment_μB": 1.0}, "jump_Å": 2.18, "neighbours_left_behind": 1, "other_atoms_that_moved_over_1_Å": ["Ti 1.8", "O 1.3"], "band": [[0.0, 0.0], [0.0, 0.11], [0.1, 0.24], [0.3, 0.54], [0.4, 0.56], [0.7, 0.85], [1.3, 1.27], [1.7, 1.48], [2.0, 1.99], [2.2, 2.47], [2.2, 2.02]], "moved_with_spin": false, "rise_in_the_cell's_pressure_from_start_to_top_GPa": 1.83}, "notes_on_the_results": {"doubts": ["The motion across the top is chiefly that of other atoms, so the barrier of the hopping atom's own step may differ."]}}], "run_times": ["a search for paths on the learned potential PET-MAD-S 1.6 (121 atoms): 4,186 s on 16 vCPUs (Intel Xeon).", "r²SCAN relaxations and elastic bands in our DFT code, for a guest in a void, 10 runs (121 atoms): 28 to 89 s each on one H100.", "searches for saddles and their ends with a learned potential, and not DFT, 6 runs (121 atoms): 10 to 72 s each on one shared H100.", "searches for lower electronic states, and single points in r²SCAN, PBEsol and RPBE, in our DFT code, 6 runs (121 atoms): 131 to 245 s each on one H100.", "a search for paths on the learned potential PET-MAD-S 1.6 (121 atoms): 2,054 s on 4 vCPUs (AMD EPYC).", "r²SCAN relaxation of an element's crystal in our DFT code (2 atoms): 21 s on 8 vCPUs (AMD EPYC).", "PBEsol relaxation of an element's crystal in our DFT code (2 atoms): 24 s on 8 vCPUs (AMD EPYC 9755).", "RPBE relaxation of an element's crystal in our DFT code (2 atoms): 17 s on 8 vCPUs (AMD EPYC).", "searches for lower electronic states, and single points in r²SCAN, PBEsol and RPBE, in our DFT code, 3 runs (120 atoms): 40 to 101 s each on one H200."]}